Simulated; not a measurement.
{"formula": "ReCl3", "space_group": "R-3m", "property": "relaxed structure and ground state", "method": {"name": "optB88-vdW", "program": "VASP 6.6.1", "in_general": "The crystal is relaxed with density functional theory in VASP, a plane-wave PAW code, using optB88-vdW, a nonlocal van der Waals functional, with spin. DFT starts from a learned potential's guess (PET-MAD or PET-OMat) where that lies near the starting structure, and from the starting structure too where the guess goes far. A few collinear magnetic orders are tried wherever a moment survives, and the relaxation keeps the starting symmetry unless such an order lowers it. All this is at 0 K, for perfectly ordered crystals, without zero-point energy, spin–orbit coupling or a Hubbard U. VASP gives the energies, forces and stresses, and our own optimiser moves the atoms and the cell, with the stress corrected for the finite cutoff."}, "structure": {"cell": {"a": 10.31, "c": 20.044}, "sites": [["Re", "18h", 0.0788, 0.9212, 0.2734], ["Cl", "18h", 0.1057, 0.8943, 0.1625], ["Cl", "18h", 0.1058, 0.8942, 0.3903], ["Cl", "18h", 0.1567, 0.8433, 0.724]], "relaxed_in": "optB88-vdW", "starting_structure": "a measured one from the Crystallography Open Database", "before_relaxation": {"space_group": "R-3m", "cell": {"a": 10.33, "c": 20.36}, "sites": [["Re", "18h", 0.0803, 0.9197, 0.2738], ["Cl", "18h", 0.0957, 0.9043, 0.1622], ["Cl", "18h", 0.1041, 0.8959, 0.3898], ["Cl", "18h", 0.1585, 0.8415, 0.7213]]}}, "values": {"volume_Å3_per_atom": 25.63, "density_g_per_cm3": 4.74, "formation_energy_eV_per_atom": -0.898, "band_gap_eV": 0.86, "least_direct_gap_eV": 0.9, "magnetic_order": "none"}, "measured": ["Measured at an unlisted temperature: a = 10.330 Å and c = 20.360 Å (Cotton and Mague, Inorganic Chemistry 3, 1402, 1964; COD 4343759). The relaxed volume is 1.9% smaller. In the measured cell, the relaxed fractional coordinates put every atom within 0.18 Å of its measured place."], "notes_on_the_results": {"notes": ["Relaxed ReCl₃: space group R-3m, 24 atoms in the primitive cell, 25.63 Å³ per atom, 4.74 g/cm³", "Neighbours: Re has 5 Cl at 2.27 to 2.66 Å and 2 Re at 2.44 Å. Cl1 has 1 Re at 2.27 Å. Cl2 has 2 Re at 2.39 and 2.66 Å (103° apart). Cl3 has 2 Re at 2.42 Å (60° apart).", "The strongest bonds, judged by their lengths, form layers, and the shortest contact between those is Cl–Cl at 3.46 Å.", "DFT ends in this structure both from the starting structure and from a learned potential's guess.", "Formation energy: −0.898 eV per atom, from hcp Re (space group P6_3/mmc) and Cl₂ molecules.", "Magnetism: no moments. No lower state came from starting with parallel or opposed spins.", "Band gap (optB88-vdW): 0.86 eV, indirect, from a point near k = (0.36, 0.37, 0.2) to the zone-boundary point k = (0, 0, 1.5). The least direct gap is 0.90 eV, at a point near k = (0.22, 0.56, 0.44). Here k is in the reciprocal axes of the conventional cell."]}, "run_times": {"this_calculation": ["VASP, optB88-vdW single point, 6 runs (24 atoms): from 55 s (3×3×3 k-mesh, light settings) to 2.8 min (3×3×3 k-mesh, spin-polarised, light settings) on 32 vCPUs, summing to 12 min.", "The learned potential PET-OMat, finite-difference Hessian to precondition DFT's relaxation, 4 runs (24 atoms): 10 to 11 s each on 4 vCPUs (AMD EPYC), summing to 41 s.", "VASP, optB88-vdW relaxation, 4 runs (24 atoms): from 3.0 min (3×3×3 k-mesh, 3 steps) to 7.3 min (9 k-points, 7 steps) on 32 vCPUs, summing to 22 min.", "VASP, optB88-vdW single point with band energies (24 atoms, 50 k-points, bands at 101 k-points): 10 min on 32 vCPUs (AMD EPYC).", "Together these used 24 vCPU-hours."]}}